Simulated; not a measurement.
{"material": "Fm-3m Ni(100) on Cmcm HfGe₂(010)", "family": "joints between two conductors", "design": {"substrate": "HfGe2", "film": "Ni", "fit": 1}, "method": "One abrupt interface between two stoichiometric slabs in vacuum, at 0 K, with the film strained to the substrate. Indices are on the axes of each space group's standard setting. Each crystal was relaxed beforehand in r²SCAN+rVV10 in VASP. The learned potential PET-MAD ranked its faces and endings, and with D3 chose the arrangement, and but for magnetic metals and some other magnets set the film's thinning and inner displacements and each slab's far face, which DFT holds as they are. r²SCAN+rVV10 in our DFT code (PAW, 480 eV, dipole correction) relaxed up to 6 Å on each side of the interface, and the same atoms of each slab alone, for up to three pairs of endings. The values are those of the pair with the highest work of separation less the cost of its two cuts, which is the potential's less what the bare slabs gain in DFT.", "check_against_measurements": {"summary": "The works were compared with published values for 30 pairs. The 6 pairs of solid elements, whose values rest on estimated surface energies, were 0.27 J/m² off (root mean square), but the 24 of a metal on a carbide, nitride or boride, mostly measured as liquid drops and then raised by 28% (the median by which the solid metals' calculated surface energies exceed their liquids' measured surface tensions), were 1.3 J/m² too high on average, and their differences hardly beat predicting none (1.15 against 1.26 J/m²). The work functions of 41 faces, nearly all of elements, were 0.31 eV off, and 0.11 eV too low on average. Works between other compounds, and the distance, are unchecked. About a fifth of the library was added after this comparison: most of its magnets, ordered alloys and semimetals, every crystal of over 24 atoms, and those with Pr, Nd or a noble gas.", "properties": {"work of separation": {"bar": "missed, with an error in a change of 1.18 J/m², against a bar of 0.45 and 1.44 for predicting no change", "least_change_taken_as_resolved": "1.45 J/m²"}, "contact potential": {"bar": "missed, with an error in a change of 0.41 eV, against a bar of 0.30 and 0.82 for predicting no change", "least_change_taken_as_resolved": "0.45 eV"}}}, "warnings": ["Nothing tests how far the two crystals would react in time, or whether this interface could be grown. Other faces, endings or oxygen contents can give very different values."], "substrate": {"formula": "HfGe2", "space_group": "Cmcm", "lattice_lengths_A": [3.78, 14.938, 3.733], "face": "(010)", "cells_in_the_ending": 1, "outer_planes_before_relaxing": "Hf, Ge at 0.7 Å, Ge at 2.5 Å", "on_the_relaxed_bare_face": "each element's outermost atom lies at a depth of 0.0 Å for Ge and 0.2 Å for Hf", "bare_work_function_eV": 3.87}, "film": {"formula": "Ni", "space_group": "Fm-3m", "lattice_lengths_A": [3.469, 3.469, 3.469], "face": "(100)", "cells_in_the_ending": 1, "outer_planes_before_relaxing": "Ni, Ni at 1.7 Å", "note": "The lattice lengths are the unstrained crystal's, and the bare levels the strained film's.", "bare_work_function_eV": 5.14}, "fit": "5 cells of Ni(100) on 2 of HfGe₂(010), with [031] along [101], in 28.2 Å² and 59 atoms; the film is strained by −2.5% and −3.8% in the plane and +3.5% along its normal", "values": {"work_of_separation_J_per_m2": 4.23, "shortest_distance_across_A": 2.41, "contact_potential_eV": 1.27}, "standard_errors": {"work_of_separation_J_per_m2": 0.14, "contact_potential_eV": 0.71, "shortest_distance_across_A": 0.05}, "definitions": {"work_of_separation_J_per_m2": "The energy to part the interface into two relaxed slabs, with the film still strained.", "shortest_distance_across_A": "The shortest distance between an atom of the substrate and one of the film.", "contact_potential_eV": "The film's work function less the substrate's, on the bare faces that join.", "standard_errors": "Rough allowances for tied endings, a field in a slab, charge in r²SCAN's bands or a semimetal's gap on the k-mesh. They aren't statistical, and leave out the method's own error."}, "search": ["the learned potential PET-MAD, with D3's dispersion, relaxed 32 placings of 2 pairs of endings, and has a work of separation of 4.24 J/m² for this one", "HfGe₂ ends, before relaxing and in one cell of its face, in Hf, Ge at 0.7 Å, Ge at 2.5 Å", "in the search, ferromagnetic Ni kept its bulk's structure throughout"], "other_endings": ["in the same DFT with HfGe₂ ending in Ge₂, Hf at 2.2 Å, Ge at 2.9 Å, which ranks 0.33 J/m² behind: contact potential −0.15 eV and work of separation 3.94 J/m², with a bare work function of 5.29 eV for HfGe₂ and Ni–Ge nearest across (its joined cell's furthest atom, of Ge, moved 0.47 Å)", "another pair of endings ties with the first, in this ranking or in the potential's alone, so its values could have come first"], "bonding": "shortest distance across 2.41 Å (Ni–Ge, the film's atom first); contacts within 1.17 times their covalent radii and 0.7 Å of both atoms' shortest: Ni–Ge 17.7 per nm² at 2.41–2.42 Å, Ni–Hf 14.2 per nm² at 2.58 Å", "structure": {"cell_A": [[3.733, 3.78, 0.0], [-3.733, 3.78, 0.0], [0.0, 0.0, 40.32]], "symbols": "Ge Ge Hf Ge Ge Hf Ge Ge Hf Ge Ge Hf Ge Ge Hf Ge Ge Hf Ge Ge Hf Ge Ge Hf Ni Ni Ni Ni Ni Ni Ni Ni Ni Ni Ni Ni Ni Ni Ni Ni Ni Ni Ni Ni Ni Ni Ni Ni Ni Ni Ni Ni Ni Ni Ni Ni Ni Ni Ni", "substrate_atoms": 24, "positions_from_the_learned_potential_A": [[0.93, 1.9, 7.41], [2.8, 3.79, 7.43], [-0.93, 5.67, 9.72], [0.93, 3.78, 10.08], [-0.93, 3.78, 11.97], [0.93, 1.89, 12.67], [0.93, 3.78, 14.82], [-0.93, 5.67, 14.83], [2.81, 3.69, 16.95], [0.79, 1.9, 17.78], [-0.93, 5.67, 19.46], [-2.78, 3.77, 19.88], [0.93, 5.68, 7.41], [-0.93, 3.79, 7.43], [-0.93, 1.89, 9.72], [-2.8, 3.78, 10.08], [2.8, 3.78, 11.97], [0.93, 5.67, 12.67], [-2.8, 3.78, 14.82], [-0.93, 1.89, 14.83], [-0.94, 3.87, 16.95], [1.08, 5.66, 17.77], [-0.91, 1.89, 20.44], [0.94, 3.79, 19.89], [-1.65, 3.4, 32.91], [-0.91, 1.89, 31.11], [-1.65, 3.4, 29.32], [-0.91, 1.89, 27.53], [-1.65, 3.4, 25.73], [-0.91, 1.89, 23.94], [-1.65, 3.4, 22.14], [0.58, 2.64, 32.91], [-2.4, 4.91, 31.11], [0.58, 2.64, 29.32], [-2.4, 4.91, 27.53], [0.58, 2.64, 25.73], [-2.4, 4.91, 23.94], [0.58, 2.64, 22.14], [1.33, 4.91, 32.91], [2.08, 3.4, 31.11], [1.33, 4.91, 29.32], [2.08, 3.4, 27.53], [1.33, 4.91, 25.73], [2.08, 3.4, 23.94], [1.33, 4.91, 22.14], [-0.16, 0.38, 32.91], [0.58, 6.42, 31.11], [-0.16, 0.38, 29.32], [0.58, 6.42, 27.53], [-0.16, 0.38, 25.73], [0.58, 6.42, 23.94], [-0.16, 0.38, 22.14], [-0.91, 5.67, 32.91], [-0.16, 4.16, 31.11], [-0.91, 5.67, 29.32], [-0.16, 4.16, 27.53], [-0.91, 5.67, 25.73], [-0.16, 4.16, 23.94], [-0.91, 5.67, 22.14]], "relaxed_positions_A": [[0.93, 1.9, 7.41], [2.8, 3.79, 7.43], [-0.93, 5.67, 9.72], [0.93, 3.78, 10.08], [-0.93, 3.78, 11.97], [0.93, 1.89, 12.67], [0.93, 3.78, 14.82], [-0.93, 5.67, 14.83], [2.8, 3.67, 16.97], [0.77, 1.89, 17.8], [-0.93, 5.67, 19.32], [-2.79, 3.77, 19.93], [0.93, 5.68, 7.41], [-0.93, 3.79, 7.43], [-0.93, 1.89, 9.72], [-2.8, 3.78, 10.08], [2.8, 3.78, 11.97], [0.93, 5.67, 12.67], [-2.8, 3.78, 14.82], [-0.93, 1.89, 14.83], [-0.93, 3.89, 16.97], [1.1, 5.66, 17.8], [-0.92, 1.89, 20.52], [0.94, 3.78, 19.95], [-1.66, 3.4, 32.93], [-0.91, 1.89, 31.14], [-1.66, 3.4, 29.34], [-0.91, 1.89, 27.55], [-1.66, 3.4, 25.75], [-0.91, 1.89, 24.01], [-1.65, 3.43, 22.22], [0.58, 2.64, 32.93], [-2.4, 4.91, 31.14], [0.58, 2.64, 29.34], [-2.4, 4.91, 27.55], [0.59, 2.64, 25.76], [-2.39, 4.91, 23.95], [0.61, 2.63, 22.24], [1.33, 4.91, 32.93], [2.08, 3.4, 31.14], [1.33, 4.91, 29.34], [2.08, 3.4, 27.55], [1.33, 4.91, 25.76], [2.08, 3.38, 23.96], [1.3, 4.92, 22.24], [-0.16, 0.38, 32.93], [0.58, 6.42, 31.14], [-0.16, 0.38, 29.34], [0.58, 6.42, 27.55], [-0.16, 0.37, 25.75], [0.56, 6.42, 23.95], [-0.18, 0.35, 22.23], [-0.91, 5.67, 32.93], [-0.16, 4.15, 31.14], [-0.91, 5.67, 29.34], [-0.16, 4.15, 27.55], [-0.91, 5.67, 25.74], [-0.17, 4.17, 23.96], [-0.91, 5.67, 21.73]], "largest_force_eV_per_A": 0.029}, "run_times": ["structure search with the learned potential PET-MAD and D3 (59 atoms): 110 s on 16 vCPUs (AMD EPYC).", "r²SCAN+rVV10 relaxation of a slab in our DFT code, 5 runs (24 to 59 atoms): 43 to 754 s each on 16 vCPUs (AMD EPYC).", "r²SCAN+rVV10 single point of a slab in our DFT code, 5 runs (24 to 59 atoms): 21 to 431 s each on 16 vCPUs (AMD EPYC, Intel Xeon)."]}